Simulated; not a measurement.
{"series": "On surfaces of HfO₂ that end in a halide, a metal atom takes 3 Br in exchange for the surface's halide", "what_changes": "the face or the site", "about": "These values are gathered from the members' own records, and the series may have further members that aren't given here. A pair of members is compared in the methods that have both. The methods disagree on it if two put it in opposite orders, each by more than any stated margin, and it's otherwise too close to tell if one is within that margin. Signs are counted likewise. A percentage is null where the mean size is within the margin. Agreement between methods doesn't show that they're right.", "quantities": [{"quantity": "the energy to take up the last ligand from its acid, in eV", "methods_and_checks": ["A model of a step in thermal atomic layer etching. Materials and reagents are varied systematically, so this pair needn't be a known or workable etch. Each value is the energy of its equation's right side less the left, so a large positive one is a very unfavourable step. What isn't in square brackets is a gas. Each gas is the one written molecule, though some would condense or form dimers, as those of Al and Ga do strongly. Plane-wave PAW DFT, with no zero-point terms. Learned potentials proposed the structures, r²SCAN+rVV10 converged them, and any other method is a single point on those. RPBE has no dispersion term, so can put a state that dispersion binds, as it does a large adsorbed molecule, far too high. This sort missed our check against the temperatures at which chlorosilanes and TiCl₄ begin to etch fluoride powders, which tests only an order. Over 17 cases, the energy of an atom's whole removal from one flat face in r²SCAN+rVV10 put 28 of 38 like pairs (74%) in the measured order, where the mark was 75% and chance gives 50%. Those cases rest on seven slabs, and no other ligand or sort of surface was tested. With two or more ligands on the atom, one search alone can miss a far lower form. "], "members": [{"member": "amorphous HfO₂ with 6.7 F per nm²", "note": "[Hf with 2 Br] + HBr → [Hf with 3 Br] + HF. It starts from a rebuilt surface, 0.21 eV below the prepared one in r²SCAN+rVV10, in which the Hf atom has 5 F and 1 O as neighbours. An O and an F beside that atom have traded sites. By a learned potential, the surface with 3 Br on its Hf atom and 3 F fewer is metastable by about 0.2 eV. The whole face can rebuild to a lower form. Its own record lists a doubt.", "r²SCAN+rVV10": 0.26, "HSE06-D3(BJ)": 0.1, "rev-vdW-DF2": 0.28, "RPBE": 0.32, "ωB97M-V": 0.24}, {"member": "chlorinated monoclinic HfO₂(-111), with 9.2 Cl per nm²", "note": "[Hf with 2 Br] + HBr → [Hf with 3 Br] + HCl. It starts from a rebuilt surface, 0.76 eV below the prepared one in r²SCAN+rVV10, in which the Hf atom has already come out onto the surface, 3.2 Å from its site, and has 5 Cl and 1 O as neighbours. Some O and Cl have also changed sites. Its own record lists a doubt.", "r²SCAN+rVV10": 0.03, "HSE06-D3(BJ)": -0.02, "rev-vdW-DF2": 0.03, "RPBE": 0.06, "ωB97M-V": 0.03}, {"member": "fluorinated monoclinic HfO₂(-111), with 18.3 F per nm²", "note": "[Hf with 2 Br] + HBr → [Hf with 3 Br] + HF. It starts from a rebuilt surface, 1.19 eV below the prepared one in r²SCAN+rVV10, in which the Hf atom has already come out onto the surface, 6.3 Å from its site, and has 6 F as neighbours. An O and an F have also traded sites 8 Å from that atom, which gives 0.2 eV of that gain. The whole face can rebuild to a lower form. Its own record lists a doubt.", "r²SCAN+rVV10": 0.28, "HSE06-D3(BJ)": 0.13, "rev-vdW-DF2": 0.29, "RPBE": 0.38, "ωB97M-V": 0.27}], "agreement": {"margin": 0.03, "all methods but RPBE": {"on_each_member's_sign": {"agree": 2, "disagree": 0, "too_close_to_tell": 1}, "on_each_pair's_order": {"agree": 2, "disagree": 0, "too_close_to_tell": 1}}, "all methods": {"on_each_member's_sign": {"agree": 2, "disagree": 0, "too_close_to_tell": 1}, "on_each_pair's_order": {"agree": 2, "disagree": 0, "too_close_to_tell": 1}}, "HSE06-D3(BJ) against r²SCAN+rVV10": {"on_each_member's_sign": {"agree": 2, "disagree": 0, "too_close_to_tell": 1}, "on_each_pair's_order": {"agree": 2, "disagree": 0, "too_close_to_tell": 1}, "mean_absolute_difference_as_percent_of_the_mean_size": 63.2, "mean_absolute_difference_in_changes_between_members_as_percent_of_their_mean_size": 44.0}, "rev-vdW-DF2 against r²SCAN+rVV10": {"on_each_member's_sign": {"agree": 2, "disagree": 0, "too_close_to_tell": 1}, "on_each_pair's_order": {"agree": 2, "disagree": 0, "too_close_to_tell": 1}, "mean_difference": 0.01, "mean_absolute_difference_as_percent_of_the_mean_size": 5.3, "mean_absolute_difference_in_changes_between_members_as_percent_of_their_mean_size": 8.0}, "ωB97M-V against r²SCAN+rVV10": {"on_each_member's_sign": {"agree": 2, "disagree": 0, "too_close_to_tell": 1}, "on_each_pair's_order": {"agree": 2, "disagree": 0, "too_close_to_tell": 1}, "mean_difference": -0.01, "mean_absolute_difference_as_percent_of_the_mean_size": 5.3, "mean_absolute_difference_in_changes_between_members_as_percent_of_their_mean_size": 8.0}, "RPBE against r²SCAN+rVV10": {"on_each_member's_sign": {"agree": 2, "disagree": 0, "too_close_to_tell": 1}, "on_each_pair's_order": {"agree": 2, "disagree": 0, "too_close_to_tell": 1}, "mean_difference": 0.0633, "mean_absolute_difference_as_percent_of_the_mean_size": 33.3, "mean_absolute_difference_in_changes_between_members_as_percent_of_their_mean_size": 28.0}}}, {"quantity": "the energy for the atom to leave with its ligands, in eV", "methods_and_checks": ["A model of a step in thermal atomic layer etching. Materials and reagents are varied systematically, so this pair needn't be a known or workable etch. Each value is the energy of its equation's right side less the left, so a large positive one is a very unfavourable step. What isn't in square brackets is a gas. Each gas is the one written molecule, though some would condense or form dimers, as those of Al and Ga do strongly. Plane-wave PAW DFT, with no zero-point terms. Learned potentials proposed the structures, r²SCAN+rVV10 converged them, and any other method is a single point on those. RPBE has no dispersion term, so can put a state that dispersion binds, as it does a large adsorbed molecule, far too high. This sort missed our check against the temperatures at which chlorosilanes and TiCl₄ begin to etch fluoride powders, which tests only an order. Over 17 cases, the energy of an atom's whole removal from one flat face in r²SCAN+rVV10 put 28 of 38 like pairs (74%) in the measured order, where the mark was 75% and chance gives 50%. Those cases rest on seven slabs, and no other ligand or sort of surface was tested. With two or more ligands on the atom, one search alone can miss a far lower form. "], "members": [{"member": "amorphous HfO₂ with 6.7 F per nm²", "note": "[Hf with 3 Br] → [vacancy] + HfFBr₃. It starts from a rebuilt surface, 0.21 eV below the prepared one in r²SCAN+rVV10, in which the Hf atom has 5 F and 1 O as neighbours. An O and an F beside that atom have traded sites. Around the vacancy, 1 of the surface's own O has changed site. That state's energy includes this, on which the methods can differ much. By a learned potential, the surface with 3 Br on its Hf atom and 3 F fewer is metastable by about 0.2 eV. The whole face can rebuild to a lower form. Its own record lists a doubt.", "r²SCAN+rVV10": 4.41, "HSE06-D3(BJ)": 4.52, "rev-vdW-DF2": 3.62, "RPBE": 1.8, "ωB97M-V": 4.61}, {"member": "chlorinated monoclinic HfO₂(-111), with 9.2 Cl per nm²", "note": "[Hf with 3 Br] → [vacancy] + HfClBr₃. It starts from a rebuilt surface, 0.76 eV below the prepared one in r²SCAN+rVV10, in which the Hf atom has already come out onto the surface, 3.2 Å from its site, and has 5 Cl and 1 O as neighbours. Some O and Cl have also changed sites. Around the vacancy, 1 of the surface's own O has changed site. That state's energy includes this, on which the methods can differ much. Its own record lists a doubt.", "r²SCAN+rVV10": 2.23, "HSE06-D3(BJ)": 2.6, "rev-vdW-DF2": 1.8, "ωB97M-V": 2.5}, {"member": "fluorinated monoclinic HfO₂(-111), with 18.3 F per nm²", "note": "[Hf with 3 Br] → [vacancy] + HfFBr₃. It starts from a rebuilt surface, 1.19 eV below the prepared one in r²SCAN+rVV10, in which the Hf atom has already come out onto the surface, 6.3 Å from its site, and has 6 F as neighbours. An O and an F have also traded sites 8 Å from that atom, which gives 0.2 eV of that gain. The whole face can rebuild to a lower form. Its own record lists a doubt.", "r²SCAN+rVV10": 2.57, "HSE06-D3(BJ)": 2.56, "rev-vdW-DF2": 2.0, "RPBE": 0.59, "ωB97M-V": 2.72}]}, {"quantity": "the energy of the whole removal from this site, in eV", "methods_and_checks": ["A model of a step in thermal atomic layer etching. Materials and reagents are varied systematically, so this pair needn't be a known or workable etch. Each value is the energy of its equation's right side less the left, so a large positive one is a very unfavourable step. What isn't in square brackets is a gas. Each gas is the one written molecule, though some would condense or form dimers, as those of Al and Ga do strongly. Plane-wave PAW DFT, with no zero-point terms. Learned potentials proposed the structures, r²SCAN+rVV10 converged them, and any other method is a single point on those. RPBE has no dispersion term, so can put a state that dispersion binds, as it does a large adsorbed molecule, far too high. This sort missed our check against the temperatures at which chlorosilanes and TiCl₄ begin to etch fluoride powders, which tests only an order. Over 17 cases, the energy of an atom's whole removal from one flat face in r²SCAN+rVV10 put 28 of 38 like pairs (74%) in the measured order, where the mark was 75% and chance gives 50%. Those cases rest on seven slabs, and no other ligand or sort of surface was tested. With two or more ligands on the atom, one search alone can miss a far lower form. "], "members": [{"member": "amorphous HfO₂ with 6.7 F per nm²", "note": "[surface] + 3 HBr → [vacancy] + HfFBr₃ + 3 HF. It starts from a rebuilt surface, 0.21 eV below the prepared one in r²SCAN+rVV10, in which the Hf atom has 5 F and 1 O as neighbours. An O and an F beside that atom have traded sites. Around the vacancy, 1 of the surface's own O has changed site. That state's energy includes this, on which the methods can differ much. The whole face can rebuild to a lower form. Its own record lists a doubt.", "r²SCAN+rVV10": 5.09, "HSE06-D3(BJ)": 4.59, "rev-vdW-DF2": 4.29, "RPBE": 2.66, "ωB97M-V": 5.23}, {"member": "chlorinated monoclinic HfO₂(-111), with 9.2 Cl per nm²", "note": "[surface] + 3 HBr → [vacancy] + HfClBr₃ + 3 HCl. It starts from a rebuilt surface, 0.76 eV below the prepared one in r²SCAN+rVV10, in which the Hf atom has already come out onto the surface, 3.2 Å from its site, and has 5 Cl and 1 O as neighbours. Some O and Cl have also changed sites. Around the vacancy, 1 of the surface's own O has changed site. That state's energy includes this, on which the methods can differ much. Its own record lists a doubt.", "r²SCAN+rVV10": 2.27, "HSE06-D3(BJ)": 2.46, "rev-vdW-DF2": 1.87, "RPBE": 0.05, "ωB97M-V": 2.52}, {"member": "fluorinated monoclinic HfO₂(-111), with 18.3 F per nm²", "note": "[surface] + 3 HBr → [vacancy] + HfFBr₃ + 3 HF. It starts from a rebuilt surface, 1.19 eV below the prepared one in r²SCAN+rVV10, in which the Hf atom has already come out onto the surface, 6.3 Å from its site, and has 6 F as neighbours. An O and an F have also traded sites 8 Å from that atom, which gives 0.2 eV of that gain. The whole face can rebuild to a lower form. Its own record lists a doubt.", "r²SCAN+rVV10": 3.34, "HSE06-D3(BJ)": 2.91, "rev-vdW-DF2": 2.85, "RPBE": 1.71, "ωB97M-V": 3.43}], "agreement": {"margin": 0.03, "all methods but RPBE": {"on_each_member's_sign": {"agree": 3, "disagree": 0}, "on_each_pair's_order": {"agree": 3, "disagree": 0}}, "all methods": {"on_each_member's_sign": {"agree": 3, "disagree": 0}, "on_each_pair's_order": {"agree": 3, "disagree": 0}}, "HSE06-D3(BJ) against r²SCAN+rVV10": {"on_each_member's_sign": {"agree": 3, "disagree": 0}, "on_each_pair's_order": {"agree": 3, "disagree": 0}, "mean_difference": -0.247, "mean_absolute_difference_as_percent_of_the_mean_size": 10.5, "mean_absolute_difference_in_changes_between_members_as_percent_of_their_mean_size": 24.5}, "rev-vdW-DF2 against r²SCAN+rVV10": {"on_each_member's_sign": {"agree": 3, "disagree": 0}, "on_each_pair's_order": {"agree": 3, "disagree": 0}, "mean_difference": -0.563, "mean_absolute_difference_as_percent_of_the_mean_size": 15.8, "mean_absolute_difference_in_changes_between_members_as_percent_of_their_mean_size": 14.2}, "ωB97M-V against r²SCAN+rVV10": {"on_each_member's_sign": {"agree": 3, "disagree": 0}, "on_each_pair's_order": {"agree": 3, "disagree": 0}, "mean_difference": 0.16, "mean_absolute_difference_as_percent_of_the_mean_size": 4.5, "mean_absolute_difference_in_changes_between_members_as_percent_of_their_mean_size": 5.7}, "RPBE against r²SCAN+rVV10": {"on_each_member's_sign": {"agree": 3, "disagree": 0}, "on_each_pair's_order": {"agree": 3, "disagree": 0}, "mean_difference": -2.09, "mean_absolute_difference_as_percent_of_the_mean_size": 58.7, "mean_absolute_difference_in_changes_between_members_as_percent_of_their_mean_size": 28.4}}}, {"quantity": "the energy to take up the last ligand from another reagent, in eV", "methods_and_checks": ["A model of a step in thermal atomic layer etching. Materials and reagents are varied systematically, so this pair needn't be a known or workable etch. Each value is the energy of its equation's right side less the left, so a large positive one is a very unfavourable step. What isn't in square brackets is a gas. Each gas is the one written molecule, though some would condense or form dimers, as those of Al and Ga do strongly. Plane-wave PAW DFT, with no zero-point terms. Learned potentials proposed the structures, r²SCAN+rVV10 converged them, and any other method is a single point on those. RPBE has no dispersion term, so can put a state that dispersion binds, as it does a large adsorbed molecule, far too high. This sort missed our check against the temperatures at which chlorosilanes and TiCl₄ begin to etch fluoride powders, which tests only an order. Over 17 cases, the energy of an atom's whole removal from one flat face in r²SCAN+rVV10 put 28 of 38 like pairs (74%) in the measured order, where the mark was 75% and chance gives 50%. Those cases rest on seven slabs, and no other ligand or sort of surface was tested. With two or more ligands on the atom, one search alone can miss a far lower form. "], "members": [{"member": "amorphous HfO₂ with 6.7 F per nm²", "note": "[Hf with 2 Br] + SiBr₄ → [Hf with 3 Br] + SiFBr₃. It starts from a rebuilt surface, 0.21 eV below the prepared one in r²SCAN+rVV10, in which the Hf atom has 5 F and 1 O as neighbours. An O and an F beside that atom have traded sites. By a learned potential, the surface with 3 Br on its Hf atom and 3 F fewer is metastable by about 0.2 eV. The whole face can rebuild to a lower form. Its own record lists a doubt.", "r²SCAN+rVV10": -0.28, "HSE06-D3(BJ)": -0.3, "rev-vdW-DF2": -0.2, "RPBE": -0.14, "ωB97M-V": -0.3}, {"member": "fluorinated monoclinic HfO₂(-111), with 18.3 F per nm²", "note": "[Hf with 2 Br] + SiBr₄ → [Hf with 3 Br] + SiFBr₃. It starts from a rebuilt surface, 1.19 eV below the prepared one in r²SCAN+rVV10, in which the Hf atom has already come out onto the surface, 6.3 Å from its site, and has 6 F as neighbours. An O and an F have also traded sites 8 Å from that atom, which gives 0.2 eV of that gain. The whole face can rebuild to a lower form. Its own record lists a doubt.", "r²SCAN+rVV10": -0.27, "HSE06-D3(BJ)": -0.28, "rev-vdW-DF2": -0.19, "RPBE": -0.08, "ωB97M-V": -0.27}], "agreement": {"margin": 0.03, "all methods but RPBE": {"on_each_member's_sign": {"agree": 2, "disagree": 0}, "on_each_pair's_order": {"agree": 0, "disagree": 0, "too_close_to_tell": 1}}, "all methods": {"on_each_member's_sign": {"agree": 2, "disagree": 0}, "on_each_pair's_order": {"agree": 0, "disagree": 0, "too_close_to_tell": 1}}, "HSE06-D3(BJ) against r²SCAN+rVV10": {"on_each_member's_sign": {"agree": 2, "disagree": 0}, "on_each_pair's_order": {"agree": 0, "disagree": 0, "too_close_to_tell": 1}, "mean_difference": -0.015, "mean_absolute_difference_as_percent_of_the_mean_size": 5.5, "mean_absolute_difference_in_changes_between_members_as_percent_of_their_mean_size": null}, "rev-vdW-DF2 against r²SCAN+rVV10": {"on_each_member's_sign": {"agree": 2, "disagree": 0}, "on_each_pair's_order": {"agree": 0, "disagree": 0, "too_close_to_tell": 1}, "mean_difference": 0.08, "mean_absolute_difference_as_percent_of_the_mean_size": 29.1, "mean_absolute_difference_in_changes_between_members_as_percent_of_their_mean_size": null}, "ωB97M-V against r²SCAN+rVV10": {"on_each_member's_sign": {"agree": 2, "disagree": 0}, "on_each_pair's_order": {"agree": 0, "disagree": 0, "too_close_to_tell": 1}, "mean_difference": -0.01, "mean_absolute_difference_as_percent_of_the_mean_size": 3.6, "mean_absolute_difference_in_changes_between_members_as_percent_of_their_mean_size": null}, "RPBE against r²SCAN+rVV10": {"on_each_member's_sign": {"agree": 2, "disagree": 0}, "on_each_pair's_order": {"agree": 0, "disagree": 0, "too_close_to_tell": 1}, "mean_difference": 0.165, "mean_absolute_difference_as_percent_of_the_mean_size": 60.0, "mean_absolute_difference_in_changes_between_members_as_percent_of_their_mean_size": null}}}, {"quantity": "the energy of the whole removal from this site by that reagent, in eV", "methods_and_checks": ["A model of a step in thermal atomic layer etching. Materials and reagents are varied systematically, so this pair needn't be a known or workable etch. Each value is the energy of its equation's right side less the left, so a large positive one is a very unfavourable step. What isn't in square brackets is a gas. Each gas is the one written molecule, though some would condense or form dimers, as those of Al and Ga do strongly. Plane-wave PAW DFT, with no zero-point terms. Learned potentials proposed the structures, r²SCAN+rVV10 converged them, and any other method is a single point on those. RPBE has no dispersion term, so can put a state that dispersion binds, as it does a large adsorbed molecule, far too high. This sort missed our check against the temperatures at which chlorosilanes and TiCl₄ begin to etch fluoride powders, which tests only an order. Over 17 cases, the energy of an atom's whole removal from one flat face in r²SCAN+rVV10 put 28 of 38 like pairs (74%) in the measured order, where the mark was 75% and chance gives 50%. Those cases rest on seven slabs, and no other ligand or sort of surface was tested. With two or more ligands on the atom, one search alone can miss a far lower form. "], "members": [{"member": "amorphous HfO₂ with 6.7 F per nm²", "note": "[surface] + 3 SiBr₄ → [vacancy] + HfFBr₃ + 3 SiFBr₃. It starts from a rebuilt surface, 0.21 eV below the prepared one in r²SCAN+rVV10, in which the Hf atom has 5 F and 1 O as neighbours. An O and an F beside that atom have traded sites. Around the vacancy, 1 of the surface's own O has changed site. That state's energy includes this, on which the methods can differ much. The whole face can rebuild to a lower form. Its own record lists a doubt.", "r²SCAN+rVV10": 3.44, "HSE06-D3(BJ)": 3.37, "rev-vdW-DF2": 2.85, "RPBE": 1.28, "ωB97M-V": 3.62}, {"member": "fluorinated monoclinic HfO₂(-111), with 18.3 F per nm²", "note": "[surface] + 3 SiBr₄ → [vacancy] + HfFBr₃ + 3 SiFBr₃. It starts from a rebuilt surface, 1.19 eV below the prepared one in r²SCAN+rVV10, in which the Hf atom has already come out onto the surface, 6.3 Å from its site, and has 6 F as neighbours. An O and an F have also traded sites 8 Å from that atom, which gives 0.2 eV of that gain. The whole face can rebuild to a lower form. Its own record lists a doubt.", "r²SCAN+rVV10": 1.69, "HSE06-D3(BJ)": 1.69, "rev-vdW-DF2": 1.41, "RPBE": 0.34, "ωB97M-V": 1.83}], "agreement": {"margin": 0.03, "all methods but RPBE": {"on_each_member's_sign": {"agree": 2, "disagree": 0}, "on_each_pair's_order": {"agree": 1, "disagree": 0}}, "all methods": {"on_each_member's_sign": {"agree": 2, "disagree": 0}, "on_each_pair's_order": {"agree": 1, "disagree": 0}}, "HSE06-D3(BJ) against r²SCAN+rVV10": {"on_each_member's_sign": {"agree": 2, "disagree": 0}, "on_each_pair's_order": {"agree": 1, "disagree": 0}, "mean_difference": -0.035, "mean_absolute_difference_as_percent_of_the_mean_size": 1.4, "mean_absolute_difference_in_changes_between_members_as_percent_of_their_mean_size": 4.0}, "rev-vdW-DF2 against r²SCAN+rVV10": {"on_each_member's_sign": {"agree": 2, "disagree": 0}, "on_each_pair's_order": {"agree": 1, "disagree": 0}, "mean_difference": -0.435, "mean_absolute_difference_as_percent_of_the_mean_size": 17.0, "mean_absolute_difference_in_changes_between_members_as_percent_of_their_mean_size": 17.7}, "ωB97M-V against r²SCAN+rVV10": {"on_each_member's_sign": {"agree": 2, "disagree": 0}, "on_each_pair's_order": {"agree": 1, "disagree": 0}, "mean_difference": 0.16, "mean_absolute_difference_as_percent_of_the_mean_size": 6.2, "mean_absolute_difference_in_changes_between_members_as_percent_of_their_mean_size": 2.3}, "RPBE against r²SCAN+rVV10": {"on_each_member's_sign": {"agree": 2, "disagree": 0}, "on_each_pair's_order": {"agree": 1, "disagree": 0}, "mean_difference": -1.75, "mean_absolute_difference_as_percent_of_the_mean_size": 68.4, "mean_absolute_difference_in_changes_between_members_as_percent_of_their_mean_size": 46.3}}}]}